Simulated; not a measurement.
{"formula": "Na2DyHoS4", "space_group": "P2/m", "property": "effective masses", "method": {"name": "r²SCAN without spin–orbit coupling or phonons, as the bare bands' conductivity masses, averaged over each edge's carriers at 300 K", "program": "Our DFT code and BoltzTraP2 26.3.1", "known_error": "We have no test with 4f electrons in the core, and in our tests against HSE06 with spin–orbit coupling, r²SCAN's mean masses were 8% off for the electrons of 12 semiconductors and 13% off for the holes of nine, which were mostly too light."}, "notes": ["A carrier's mass is the harmonic mean over directions.", "The distance to the next band is the least at one k-point, among the states within 0.1 eV of the edge.", "Real 4f levels, which are left out, can lie within the gap, and then take the place of a band edge.", "Spin–orbit coupling splits a degenerate valence top, and can make the holes' density-of-states mass lighter.", "Coordinates of k are in the reciprocal axes of the conventional cell.", "The remaining notes are on the crystal's structure and ground state.", "Dy and Ho are calculated as trivalent, with their 4f electrons held in the core, so those moments and levels are left out. Their PAW files are pslibrary's, regenerated with an added f projector that was set by agreement with VASP.", "The gap in r²SCAN is usually too narrow, but the 4f levels that are left out, above all Pr's and Tb's, can really lie inside a wide gap, and make the real one narrower still."], "values": {"electron_mass_mₑ": 0.55, "electron_masses_by_direction_mₑ": {"along b": 0.49, "at 3° from a": 0.5, "at 3° from the normal to the ab plane": 0.73}, "electron_density_of_states_mass_mₑ": 1.3, "effective_density_of_conduction_states_at_300_K_per_cm3": 3.6e+19, "conduction_bottom_at": "zone-boundary point k = (0.5, 0.5, −0.5)", "distance_to_the_next_conduction_band_eV": 0.01, "hole_mass_mₑ": 1.0, "hole_masses_by_direction_mₑ": {"along a": 0.75, "along b": 0.76, "normal to the ab plane": 2.8}, "hole_density_of_states_mass_mₑ": 2.0, "effective_density_of_valence_states_at_300_K_per_cm3": 7e+19, "valence_top_at": "Γ", "distance_to_the_next_valence_band_eV": 0.0}, "structure": {"cell": {"a": 6.858, "b": 3.959, "c": 6.999, "beta": 109.06}, "sites": [["Na", "1a", 0, 0, 0], ["Na", "1e", 0.5, 0.5, 0], ["Dy", "1f", 0, 0.5, 0.5], ["Ho", "1g", 0.5, 0, 0.5], ["S", "2m", 0.2437, 0, 0.7279], ["S", "2n", 0.2586, 0.5, 0.2726]], "relaxed_in": "r²SCAN", "starting_structure": "a calculated one from the Alexandria database"}, "ground_state": {"method": "r²SCAN", "program": "our DFT code", "energy_above_hull_meV_per_atom": 0, "magnetic_order_without_4f_moments": "none"}, "notes_on_the_results": {"notes": ["The conduction band comes within 0.02 eV of its bottom at Γ too.", "Two bands meet at the valence top, to within 5 meV."]}, "run_times": {"this_property": ["Our DFT code, r²SCAN single point with band energies (8 atoms, 54 k-points, bands at 91 k-points): 14 s on 4 vCPUs (Intel Xeon).", "Our DFT code, r²SCAN single point with band energies, 4 runs (8 atoms, 54 k-points): from 4 s to 9 s (both of those: bands at 320 k-points) on 16 vCPUs, summing to 30 s.", "BoltzTraP2, band interpolation and Boltzmann transport (8 atoms, 5 bands, 605 irreducible k-points): 9 s on 4 vCPUs (Intel Xeon).", "Together these used 9.5 vCPU-minutes."]}}